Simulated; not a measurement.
{"formula": "LiBa4CuO4(CO3)2", "space_group": "I-42m", "property": "large polarons", "method": {"name": "r²SCAN, by Fröhlich's model and Feynman's solution of it, from the band masses, the Born charges and the vibrations at Γ", "program": "dft", "known_error": "In our tests on six simple semiconductors and halides, the electrons' coupling lay within 20% of the value that follows from measurements in five (listed by Devreese, arXiv:cond-mat/0004497) and was half of it in CuCl (whose measured phonon we took from memory), and holes, edges of d or f bands and compounds of Pb, Bi or Po weren't tested."}, "notes": ["Masses are in electron masses, at the polar phonons' energy from each band edge, and α is the Fröhlich coupling. The model leaves out short-range forces, which can trap a carrier whatever its α.", "Here k is in the reciprocal vectors of the cell that is given.", "The remaining notes are on the crystal's structure and ground state.", "In our tests on oxides and fluorides of Cu or Ag that is beyond divalent, the gap in r²SCAN was typically 45 to 65% narrower than HSE06's, which may itself be too wide."], "caution": "Some of these results are doubtful; see the notes after them.", "values": {"electron_frohlich_coupling": 7.01, "electron_polaron_binding_meV": null, "electron_polaron_mass_m_e": null, "hole_frohlich_coupling": 7.18, "hole_polaron_binding_meV": null, "hole_polaron_mass_m_e": null, "mean_longitudinal_polar_phonon_meV": 41}, "structure": {"cell": {"a": 5.761, "c": 15.256}, "sites": [["Li", "2a", 0, 0, 0], ["Ba", "8h", 0, 0.5, 0.1178], ["Cu", "2b", 0, 0, 0.5], ["C", "4e", 0, 0, 0.2262], ["O", "4e", 0, 0, 0.1409], ["O", "8i", 0.1381, 0.1381, 0.2666], ["O", "8i", 0.2269, 0.2269, 0.5015]], "relaxed_in": "r²SCAN", "starting_structure": "a calculated one from the Materials Project"}, "ground_state": {"method": "r²SCAN", "program": "dft", "energy_above_hull_meV_per_atom": 0, "magnetic_order": "none"}, "notes_on_the_results": {"notes": ["ε∞ is 3.65 and ε₀ is 18.2, and 1/ε∞ − 1/ε₀, as a mean over directions, is 0.218. The longitudinal polar modes that screen most lie between 26 and 74 meV.", "Electrons, at the zone-boundary point k = (0.5, 0.5, 0): the conductivity mass is 2.3, and α uses ⟨√m⟩² = 2.9. Summed over the polar modes, α is 7.01, and with a mean phonon of 42 meV the length √(ħ/2mω) is 5.6 Å. The polaron is bound by 342 meV, and its mass is 260. With the band's anisotropy, the coupling is taken to add to the polaron's mass as α = 10.02 would in a round band. By direction and band, the masses run from about 1.4 to 32 or more, so one mass stands for them only roughly. The polaron's binding and mass count as no value, since so strongly coupled a carrier may well trap itself and hop, which a large polaron's model doesn't describe.", "Holes, at the zone-boundary point k = (0, 0, 1): the conductivity mass is 2.2, and α uses ⟨√m⟩² = 3.1. Summed over the polar modes, α is 7.18, and with a mean phonon of 42 meV the length √(ħ/2mω) is 5.4 Å. The polaron is bound by 353 meV, and its mass is 310. With the band's anisotropy, the coupling is taken to add to the polaron's mass as α = 10.42 would in a round band. By direction and band, the masses run from about 1.4 to 59 or more, so one mass stands for them only roughly. The polaron's binding and mass count as no value, since so strongly coupled a carrier may well trap itself and hop, which a large polaron's model doesn't describe.", "With so narrow a calculated gap, ε∞ and a light band's mass can be far off, and the polarons' values with them."]}, "run_times": {"this_property": ["r²SCAN DFPT Γ-point phonons, permittivity and Born charges with their ground state (18 atoms, 75 k-points, further k-points of its own for the field's response): 60 s on 16 vCPUs (AMD EPYC).", "r²SCAN single point with band energies (18 atoms, 32 k-points, bands at 42 k-points): 22 s on 4 vCPUs (AMD EPYC).", "r²SCAN single point with band energies (18 atoms, 32 k-points, bands at 49 k-points): 10 s on 16 vCPUs (AMD EPYC).", "Together these used 20 vCPU-minutes."]}}